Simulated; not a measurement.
{"formula": "SrBiSb", "space_group": "Cmcm", "property": "orbital make-up of the electronic states", "method": {"name": "r²SCAN+rVV10, with Löwdin's projections of the states", "program": "our DFT code", "known_error": "In our tests on 61 crystals, our DFT code and VASP agreed within 0.05 eV on a centre and 1 point on a share nine times in ten, but another choice of orbitals often changes a share by 10 to 60% of itself, and typically moves a centre by 0.1 eV, or by 0.3 for an early metal's d and 0.7 for a metal's p."}, "notes": ["Our DFT code projects the states on free atoms' orbitals, made orthogonal by Löwdin's method, and our own script averages over energy, so counts and shares are approximate.", "A shell's centre is the mean energy of the middle 80% of its filled states, over all its element's atoms, and its marks are the means around their 10% and 90% points. Its count includes its share of the bonds, so a formally empty shell has one too.", "Energies are from the Fermi level, and states are counted down to −17 eV. A shell may have gaps between its marks, so its centre is a mean and needn't be a level. Weight in a distant band can pull a mark far out, and the centre too.", "Densities of states are of both spins, and are converged to about 5%, except beside narrow peaks and in dips. Those at the Fermi level are averaged over about 0.1 eV, so beside a steep edge they take in its tail.", "The rest of the states lies in shells that aren't named, such as most elements' outer s, or in no orbital, as between the atoms. Most metals' empty p shells aren't projected on, so their neighbours' counts and shares take in part of that weight.", "The empty d shell of Sr is projected on for the shares, and not for the counts.", "The d shell of Sr is wide enough to take in part of the neighbours' states, so its weight at the Fermi level can be too high.", "These states are calculated without spin–orbit coupling, which would split Bi 6p and Sb 5p."], "structure": {"cell": {"a": 4.864, "b": 17.984, "c": 4.42}, "sites": [["Sr", "4c", 0, 0.1019, 0.25], ["Bi", "4c", 0, 0.7414, 0.25], ["Sb", "4c", 0, 0.4446, 0.25]], "relaxed_in": "r²SCAN+rVV10", "starting_structure": "a calculated one from the Alexandria database"}, "values": {"filled_shells": {"Bi 6s": {"electrons_per_atom": 1.9, "centre_eV": -10.58, "lower_mark_eV": -12.0, "upper_mark_eV": -7.2}, "Bi 6p": {"electrons_per_atom": 3.6, "centre_eV": -2.1, "lower_mark_eV": -5.1, "upper_mark_eV": -0.6}, "Sb 5s": {"electrons_per_atom": 1.8, "centre_eV": -9.4, "lower_mark_eV": -11.2, "upper_mark_eV": -5.6}, "Sb 5p": {"electrons_per_atom": 3.9, "centre_eV": -2.76, "lower_mark_eV": -5.2, "upper_mark_eV": -1.0}}, "states_at_the_fermi_level_per_eV_per_atom": 0.24, "mean_states_per_eV_per_atom_in_ranges_from_the_fermi_level": {"−1.5 to 0 eV": 0.54, "−0.3 to 0 eV": 0.32, "0 to 0.3 eV": 0.22, "0 to 1.5 eV": 0.43}, "shares_at_the_fermi_level_percent": {"Bi 6p": 46, "Sb 5p": 31, "Sr 4d": 14, "Bi 6s": 4, "Sb 5s": 2, "the rest": 3}, "states_at_the_fermi_level_per_eV_per_atom_of_its_element": {"Sr 4d": 0.1, "Bi 6s": 0.026, "Bi 6p": 0.33, "Sb 5s": 0.015, "Sb 5p": 0.23}}, "ground_state": {"method": "r²SCAN+rVV10", "program": "our DFT code", "energy_above_hull_meV_per_atom": 8, "magnetic_order": "none"}, "notes_on_the_results": {"notes": ["Within 1.5 eV of the Fermi level the density of states, per eV and atom and averaged over about 0.1 eV, is highest (0.84) at −1.25 eV. Within 1.5 eV of the Fermi level it is lowest (0.21) at +0.15 eV.", "The remaining notes are on the crystal's structure and ground state.", "Spin–orbit coupling takes the ground state's density of states at the Fermi level from 0.24 to 0.30 per eV per atom."]}, "run_times": {"this_property": ["Our DFT code, r²SCAN+rVV10 single point with density of states, 2 runs (6 atoms, 8×8×8 k-mesh, 2,940-point k-mesh for the density of states): 27 to 29 s each on 16 vCPUs (AMD EPYC).", "Of these, the runs added for the analysis of the shells (methods run: r²SCAN+rVV10) used 7.7 vCPU-minutes.", "Of these, the runs added for the analysis of the Fermi level (methods run: r²SCAN+rVV10) used 7.2 vCPU-minutes.", "A calculation may also rest on runs that weren't added for it."]}}